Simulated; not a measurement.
{"formula": "RhSe", "space_group": "Cmcm", "property": "Bader charges", "method": {"name": "r²SCAN+rVV10, with Bader's analysis of the density", "program": "our DFT code", "known_error": "In our tests on over 100 crystals, our DFT code's and VASP's mean charges of an element differed by 0.01 e in the median, and by about 0.3 e at most, in perchlorates, where our DFT code's match a calculation with all the electrons."}, "notes": ["A Bader charge is not an oxidation state: in a salt it's usually smaller, and in an alloy it also counts how the atoms share the space.", "Our own script averages the atoms' charges, and gives any maximum of the density on a bond between two like atoms of a non-metal or metalloid to those atoms.", "Electrons between the atoms, as in an electride, count as an atom's unless the density has a maximum there."], "caution": "The crystal's structure or ground state is in some doubt; see the notes after the results.", "structure": {"cell": {"a": 3.906, "b": 11.295, "c": 3.847}, "sites": [["Rh", "4c", 0, 0.246, 0.25], ["Se", "4c", 0, 0.6185, 0.25]], "relaxed_in": "r²SCAN+rVV10", "starting_structure": "a calculated one from the Alexandria database"}, "values": {"mean_charges_e": {"Rh": 0.11, "Se": -0.11}, "mean_basin_volumes_Å3": {"Rh": 17.4, "Se": 25.0}}, "ground_state": {"method": "r²SCAN+rVV10", "program": "our DFT code", "energy_above_hull_meV_per_atom": 181, "magnetic_order": "none"}, "notes_on_the_results": {"notes": ["The remaining notes are on the crystal's structure and ground state.", "Another structure of this formula, one from Alexandria in space group R3m, lies 119 meV per atom below the crystal.", "Another structure of this formula, one from the Materials Project in space group P6_3/mmc, lies 56 meV per atom below the crystal."]}, "run_times": {"this_property": ["Our DFT code, r²SCAN+rVV10 single point with Bader charges (4 atoms, 2,496 k-points): 14 s on 16 vCPUs (AMD EPYC)."]}}